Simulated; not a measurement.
{"formula": "CoPtF6", "space_group": "R-3", "property": "effective masses", "method": {"name": "r²SCAN+U without spin–orbit coupling or phonons, as the bare bands' conductivity masses, averaged over each edge's carriers at 300 K", "program": "The DFT code and BoltzTraP2 26.3.1"}, "notes": ["A carrier's mass is the harmonic mean over directions.", "The distance to the next band is the least at one k-point, among the states within 0.1 eV of the edge.", "A density-of-states mass is that of one band with both spins which would hold as many carriers.", "Spin–orbit coupling on its heavy atoms can change the masses markedly.", "The moments are held in their order, which a real crystal may have lost at 300 K. Another order, even of nearly the same energy, can halve or double a heavy mass.", "These masses can depend strongly on the U, and with the same U two codes differed by a quarter in one of our tests. Real carriers in such a crystal may hop as small polarons, which are left out.", "Coordinates of k are in the reciprocal axes of the conventional cell.", "The remaining notes are on the crystal's structure and ground state.", "In our tests on five chlorides and bromides, the gap in r²SCAN with a U was up to 1.5 eV too narrow. We have tested no fluoride, whose gap may be several eV too narrow.", "r²SCAN+U can choose the wrong magnetic order, or give one to a crystal that really has none."], "caution": "Some of these results are doubtful; see the notes after them.", "structure": {"cell": {"a": 4.995, "c": 13.691}, "sites": [["Co", "3a", 0, 0, 0], ["Pt", "3b", 0, 0, 0.5], ["F", "18f", 0.0087, 0.354, 0.2487]], "relaxed_in": "r²SCAN+U (U = 2.3 eV on Co)", "starting_structure": "a measured one from the Crystallography Open Database"}, "values": {"electron_mass_mₑ": 3.7, "electron_masses_by_direction_mₑ": {"in the ab plane": 4.9, "along c": 2.5}, "electron_density_of_states_mass_mₑ": 7.1, "effective_density_of_conduction_states_at_300_K_per_cm3": 4.7e+20, "conduction_bottom_at": "zone-boundary point k = (0, 0.5, 1)", "distance_to_the_next_conduction_band_of_its_spin_eV": 0.14, "distance_to_the_conduction_bottom_of_the_other_spin_eV": 0.03, "hole_mass_mₑ": 10, "hole_masses_by_direction_mₑ": {"in the ab plane": 12, "along c": 7.5}, "hole_density_of_states_mass_mₑ": 19, "effective_density_of_valence_states_at_300_K_per_cm3": 2.1e+21, "valence_top_at": "zone-boundary point k = (0, 0.5, 1)", "distance_to_the_next_valence_band_of_its_spin_eV": 0.0, "distance_to_the_valence_top_of_the_other_spin_eV": 0.22}, "ground_state": {"method": "r²SCAN+U", "program": "dft", "energy_above_hull_meV_per_atom": 0, "magnetic_order": "ferromagnetic"}, "notes_on_the_results": {"on_the_method": {"known_error": "We have no test on magnets or on bands as narrow as its electrons' and holes', whose masses depend strongly on the functional and the U, and whose real carriers often hop as small polarons."}}, "run_times": {"this_property": ["r²SCAN+U single point with band energies, 5 runs (8 atoms, 8×8×8 k-mesh, spin-polarised): from 10 s (bands at 152 k-points) to 21 s (bands at 114 k-points) on 16 vCPUs (AMD EPYC), summing to 67 s.", "r²SCAN+U single point with band energies (8 atoms, 8×8×8 k-mesh, bands at 1 k-point, spin-polarised): 40 s on 4 vCPUs (Intel Xeon).", "BoltzTraP2, band interpolation and Boltzmann transport (8 atoms, 9 bands, 524 irreducible k-points): 14 s on 4 vCPUs (Intel Xeon).", "Together these used 21 vCPU-minutes."]}}